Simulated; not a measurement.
{"formula": "Ba2LaZnSe5", "space_group": "Cmc2_1", "property": "band gap", "method": {"name": "HSE06, without phonons or spin–orbit coupling", "program": "dft", "known_error": "We have no test on such magnets, and in our tests on 44 magnetic insulators of 3d metals HSE06 missed the measured gap by 0.7 eV on average."}, "notes": ["Whether the gap is direct is judged in the zone of the magnetic cell, which is twice as large as the crystal's primitive cell and folds its bands.", "The remaining notes are on the crystal's structure and ground state.", "r²SCAN+rVV10 can choose the wrong magnetic order, or give one to a crystal that really has none."], "caution": "The crystal's structure or ground state is in some doubt; see the notes after the results.", "structure": {"cell": {"a": 4.4, "b": 17.958, "c": 13.562}, "sites": [["Ba", "4a", 0, 0.1124, 0], ["Ba", "4a", 0, 0.1358, 0.3352], ["La", "4a", 0, 0.176, 0.6628], ["Zn", "4a", 0, 0.4659, 0.2734], ["Se", "4a", 0, 0.0107, 0.6883], ["Se", "4a", 0, 0.3175, 0.0094], ["Se", "4a", 0, 0.3292, 0.32], ["Se", "4a", 0, 0.336, 0.6626], ["Se", "4a", 0, 0.4797, 0.9392]], "relaxed_in": "r²SCAN+rVV10", "starting_structure": "a calculated one from the Alexandria database"}, "values": {"band_gap_eV": 0.92, "gap_type": "indirect", "least_direct_gap_eV": 0.98, "sizes_of_the_largest_moments_within_atomic_spheres_μB": {"Se": 0.32}}, "ground_state": {"method": "r²SCAN+rVV10", "program": "dft", "energy_above_hull_meV_per_atom": 102, "band_gap_eV": 0.46, "magnetic_order": "antiferromagnetic", "kind_of_order_is_decided_in_this_method": false}, "notes_on_the_results": {"notes": ["The remaining notes are on the crystal's structure and ground state.", "The magnetic order is undecided, since the lowest states are too close to rank with confidence.", "The gap depends on the order: in r²SCAN+rVV10 and on the same k-points, another state, with a net moment of 1.0 μB per formula unit, has a gap that is 0.22 eV narrower."]}, "run_times": {"this_property": ["HSE06 single point with band energies (36 atoms, 4 k-points, bands at 5 k-points, spin-polarised): 88 s on 32 vCPUs (AMD EPYC)."]}}